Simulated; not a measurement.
{"property": "hyperfine couplings of a paramagnetic defect, as ESR and ENDOR would see them", "host": "monoclinic ZrO₂", "formula": "ZrO2", "defect": "Cr on a site of Zr", "symbol": "Cr_Zr", "charge": 0, "spin_S": "1", "method": "Every coupling is calculated by DFT, and not measured, in the plane-wave PAW program VASP 6.6.1 (a patched build), with the tensors as in Szász, Hornos, Marsman and Gali (Phys. Rev. B 88, 075202). Each is under its method's name: the screened hybrid HSE06; DD-PBE0, an unscreened hybrid with a share of 1/ε∞ = 0.206 of exact exchange (with ε∞ from r²SCAN in our DFT code); the meta-GGA r²SCAN; or the GGA PBEsol. With less exact exchange a trapped carrier tends to spread further. The cell has 144 sites, on r²SCAN's lattice from our DFT code, with the Γ point alone, a cutoff of 400 eV and the PAW files Cr_pv, O and Zr_sv_GW. The starting structure and the spin came from an earlier search over sites, shapes and spins, in r²SCAN and HSE06 in our DFT code. HSE06 relaxed it at that spin, aiming at forces under 0.05 eV/Å. Each method was then made self-consistent at that one structure and spin, from HSE06's orbitals. The contact term includes VASP's perturbative term for the core's polarisation at Cr and O, which VASP finds with a GGA's potential in every method. It leaves out the frozen core's polarisation at Zr. No zero-field splitting is given, since this method can't give one for spins on heavier atoms or on separate anions. The calculation is scalar-relativistic, with no spin–orbit coupling, and so has no g shift and no orbital term. It has no vibrations either. Nuclear spins, moments and abundances are from EasySpin's table, after Stone (IAEA INDC(NDS)-0658 and 0650).", "lab_check": "For transition-metal guests' own nuclei, the method missed its check against 28 measured couplings: HSE06's median error in a coupling's size was 39%, with 8 within 30%. DD-PBE0's was 39%, r²SCAN's 51% and PBEsol's 48%. Even the 16 d³ and d⁵ ions of V to Fe, which have little orbital moment, were all too small in size in HSE06, by 30 to 57%. The 5 d⁷ and d⁸ ions of Co, Ni and Cu, whose orbital term is left out, were all too large, by 15 to 216%. For nuclei other than transition-metal guests' own, the method passed its check against 73 measured couplings of 45 centres: HSE06's median error in a coupling's size was 7%, with 65 within 30%. DD-PBE0's was 7%, r²SCAN's 10% and PBEsol's 19%. HSE06's median error in 16 measured quadrupole couplings' sizes was 8%, and 58 of 71 centres had the point group of their source's model. Signs weren't checked, and many of the measured values were read from abstracts or from others' tables. Another 8 measured centres have no finished calculation.", "known_error": "In tests in HSE06 on a few centres, the largest coupling of the atom with the most spin changed by up to 7% in a cell twice as large (5 centres, in SiC, AlN, Si₃N₄ and HfO₂), by up to 3% with a higher cutoff and finer grids (9 centres), and by under 1% when relaxed further (10). In the first two of those tests, weaker couplings changed by up to 11% and 6%. All of those were at the Γ point. For five more centres in smaller cells of InGaZnO₄, In₂O₃ and ZnO, three of them at a mean-value point, the higher cutoff and finer grids changed none by over 4%. In narrower gaps the spin reaches further, and the errors are larger: for Se⁺ in Si, in PBEsol, 512 sites on a mesh changed the nearest Si's coupling by about 20%, and a weaker one by over a factor of two. Each PAW file was tested on a few small radicals or free ions, against all-electron X2C in PySCF in the same functional, with the coupling's operator by our own code. Each isotope below has VASP's error in a for the worst test with s-like spin, and for the worst with pure p or d spin, whose a comes from polarisation alone, where there was such a test. Those errors are percentages of the all-electron HSE06 value, and a positive one lies on the side away from zero. With p or d spin, much of r²SCAN's and PBEsol's difference from HSE06 in a is this error in the core's treatment, so b and the atoms' spins compare the functionals more fairly. The field gradients weren't tested in that way. Quadrupole couplings of B, Zn, Ga, Ge and In may be somewhat off. Searching 47 defects again, with three times the random moves, found a state that was over 0.1 eV lower at 5 of their 154 stable charges (3%), all in oxides.", "definitions": "Couplings are for H = S·A·I, with the state's whole spin S, and include the sign of the isotope's magnetic moment. The isotropic part a is the contact term. The axial part b is half of the dipolar principal value of largest size, so an axial tensor has a + 2b along its axis and a − b across it. At g = 2, 28.0 MHz splits a line by 1 mT. Vzz is the electric field gradient's principal value of largest size, and η is |Vxx − Vyy|/|Vzz|. In the methods other than HSE06, b and Vzz are from the principal values whose axes lie nearest to HSE06's. An atom's spin is the net spin, in electrons, of all the space that is nearer to it than to any other atom, so a vacancy's is shared among its neighbours. The parts by angular momentum are those within its PAW sphere, which misses much of a diffuse orbital and can take in some of a neighbour's. Places are in Å from the defect's middle. They and the axes are in the Cartesian frame of the primitive cell below. A small v is a vacancy.", "notes": ["For Cr in r²SCAN we replaced the core term by that atom's d spin times the ratio of the two in the other methods. ", "Spin lies in the d shell of Cr. Except in high-spin d⁵ and octahedral d³, the missing orbital term can change its couplings by up to a factor of three, or even their sign.", "A small a of Zr is rough, and wasn't used in finding the point group. The couplings were calculated with VASP's fine grid doubled. "], "structure_in_HSE06": {"in_words": "One Cr lies 0.31 Å from a 7-fold site of Zr, with 6 O at 1.79 to 2.33 Å.", "atoms_as_element_x_y_z_spin": ["Cr 0.00 0.00 0.00 2.06", "O -0.85 1.30 0.88 -0.06", "O -1.39 -1.14 -0.13 -0.03", "O -0.63 0.67 -1.64 0.02", "O 1.62 1.01 -0.67 -0.01", "O 1.25 -1.57 -1.01 0.00", "O 0.87 -1.42 1.63 0.01", "O 1.48 1.18 2.06 0.01"]}, "spin_on_all_atoms_by_element": {"HSE06": {"Cr": 2.06, "O": -0.09, "Zr": 0.03}, "DD-PBE0": {"Cr": 2.04, "O": -0.07, "Zr": 0.03}, "r²SCAN": {"Cr": 2.02, "O": -0.05, "Zr": 0.03}, "PBEsol": {"Cr": 1.94, "O": 0.02, "Zr": 0.04}}, "isotopes": {"⁵³Cr": {"I": "3/2", "γ/2π_MHz/T": -2.411, "Q_barn": -0.15, "natural_abundance_percent": 9.501, "tests_on_radicals": {"with pure d spin": {"all_electron_a_in_HSE06_MHz": 62.9, "VASP's_error_percent": {"HSE06": 1, "r²SCAN": 27, "PBEsol": 7}}}}, "¹⁷O": {"I": "5/2", "γ/2π_MHz/T": -5.774, "Q_barn": -0.0256, "natural_abundance_percent": 0.038, "tests_on_radicals": {"with s-like spin": {"all_electron_a_in_HSE06_MHz": -275, "VASP's_error_percent": {"HSE06": 3, "r²SCAN": 15, "PBEsol": 6}}, "with pure p spin": {"all_electron_a_in_HSE06_MHz": -58.8, "VASP's_error_percent": {"HSE06": 5, "r²SCAN": 69, "PBEsol": 19}}, "VASP's_error_in_b_in_HSE06_percent": 2}}, "⁹¹Zr": {"I": "5/2", "γ/2π_MHz/T": -3.975, "Q_barn": -0.176, "natural_abundance_percent": 11.22, "tests_on_radicals": {"with pure d spin": {"all_electron_a_in_HSE06_MHz": 241, "VASP's_error_percent": {"HSE06": 16, "r²SCAN": 58}}, "with s-like spin": {"all_electron_a_in_HSE06_MHz": -255, "VASP's_error_percent": {"HSE06": -12, "r²SCAN": -9, "PBEsol": -10}}, "VASP's_error_in_b_in_HSE06_percent": 0}}}, "about_the_shells": "No symmetry was imposed on the runs. The approximate point group has those of the crystal's operations that keep the nearby atoms within 0.07 Å (0.2 Å in a flexible network, if its bonds match), and the main spins and their couplings within 15%, in HSE06 or on a mesh if one was run. Spins and tensors are averaged over it, since the supercell and its k-point often have less symmetry than the defect. Where they split like nuclei by more than that, the group found is too low. A shell is the nuclei of one element that lie about as far from the defect's middle and whose principal values match within about 5% of the largest, by symmetry or by chance. Its values are their mean, and its place, neighbours and axis are those of one of them. Only the defect's own atoms, those with the most spin and the most strongly coupled are given, and none that lies nearly as close to the defect's image in the next cell. The values are for one frozen structure, whose spin can be gathered on fewer atoms than ESR finds. A real centre that hops or tunnels between like distortions shows their average, and one on another of the host's sites may differ.", "approximate_point_group": "C1", "shells": [{"nucleus": "⁵³Cr", "count": 1, "role": "the defect's own and the one with the most spin in HSE06", "place_Å": "0.00 0.00 0.00", "neighbours": "6 O at 1.79 to 2.33 Å", "spin_on_each_atom": {"HSE06": 2.062, "DD-PBE0": 2.04, "r²SCAN": 2.017, "PBEsol": 1.937}, "spin_in_its_sphere_in_HSE06": {"s": 0.02, "p": 0.017, "d": 2.034}, "isotropic_a_MHz": {"HSE06": 29.2, "DD-PBE0": 28.9, "r²SCAN": 24.7, "PBEsol": 27.1}, "core's_part_of_a_in_HSE06_MHz": 58.8, "axial_b_MHz": {"HSE06": -12.7, "DD-PBE0": -12.7, "r²SCAN": -11.7, "PBEsol": -12.1}, "principal_values_in_HSE06_MHz": [43.1, 40.7, 3.69], "axis_of_b_in_HSE06": "0.49 -0.35 0.80", "quadrupole_coupling_eQVzz/h_MHz": {"HSE06": 20.8, "DD-PBE0": 20.2, "r²SCAN": 17.2, "PBEsol": 16.9}, "η_in_HSE06": 0.89}, {"nucleus": "¹⁷O", "count": 1, "place_Å": "-0.85 1.30 0.88", "from_the_nearest_atom_with_the_most_spin_Å": 1.79, "neighbours": "1 Cr at 1.79 Å and 2 Zr at 2.25 to 2.27 Å", "spin_on_each_atom": {"HSE06": -0.061, "DD-PBE0": -0.054, "r²SCAN": -0.05, "PBEsol": -0.022}, "spin_in_its_sphere_in_HSE06": {"s": -0.002, "p": -0.067}, "isotropic_a_MHz": {"HSE06": 6.57, "DD-PBE0": 5.71, "r²SCAN": 5.38, "PBEsol": 3.94}, "core's_part_of_a_in_HSE06_MHz": -5.15, "axial_b_MHz": {"HSE06": -7.41, "DD-PBE0": -7.22, "r²SCAN": -7.11, "PBEsol": -6.46}, "principal_values_in_HSE06_MHz": [19.0, 8.94, -8.24], "axis_of_b_in_HSE06": "0.51 -0.34 0.79", "quadrupole_coupling_eQVzz/h_MHz": {"HSE06": 3.47, "DD-PBE0": 3.43, "r²SCAN": 3.38, "PBEsol": 3.1}, "η_in_HSE06": 0.87}, {"nucleus": "¹⁷O", "count": 1, "place_Å": "-1.39 -1.14 -0.13", "from_the_nearest_atom_with_the_most_spin_Å": 1.8, "neighbours": "1 Cr at 1.80 Å and 2 Zr at 2.15 to 2.20 Å", "spin_on_each_atom": {"HSE06": -0.028, "DD-PBE0": -0.023, "r²SCAN": -0.025, "PBEsol": -0.002}, "spin_in_its_sphere_in_HSE06": {"s": -0.002, "p": -0.037}, "isotropic_a_MHz": {"HSE06": 5.46, "DD-PBE0": 4.88, "r²SCAN": 4.15, "PBEsol": 3.93}, "core's_part_of_a_in_HSE06_MHz": -2.65, "axial_b_MHz": {"HSE06": -5.98, "DD-PBE0": -5.9, "r²SCAN": -5.99, "PBEsol": -5.59}, "principal_values_in_HSE06_MHz": [14.7, 8.18, -6.5], "axis_of_b_in_HSE06": "0.25 -0.61 0.75", "quadrupole_coupling_eQVzz/h_MHz": {"HSE06": -3.2, "DD-PBE0": -3.1, "r²SCAN": -2.85, "PBEsol": -2.57}, "η_in_HSE06": 0.5}, {"nucleus": "⁹¹Zr", "count": 1, "place_Å": "-2.31 -0.48 -2.02", "from_the_nearest_atom_with_the_most_spin_Å": 3.1, "neighbours": "7 O at 2.04 to 2.28 Å", "spin_on_each_atom": {"HSE06": 0.004, "DD-PBE0": 0.005, "r²SCAN": 0.006, "PBEsol": 0.008}, "spin_in_its_sphere_in_HSE06": {"s": 0.003, "p": 0.001, "d": 0.002}, "isotropic_a_MHz": {"HSE06": -9.7, "DD-PBE0": -10.1, "r²SCAN": -9.26, "PBEsol": -11.7}, "axial_b_MHz": {"HSE06": -0.86, "DD-PBE0": -0.88, "r²SCAN": -0.83, "PBEsol": -1.02}, "principal_values_in_HSE06_MHz": [-11.4, -9.17, -8.5], "axis_of_b_in_HSE06": "0.76 0.09 0.64", "quadrupole_coupling_eQVzz/h_MHz": {"HSE06": -25.9, "DD-PBE0": -25.8, "r²SCAN": -25.7, "PBEsol": -25.4}, "η_in_HSE06": 0.45}, {"nucleus": "¹⁷O", "count": 1, "place_Å": "-0.63 0.67 -1.64", "from_the_nearest_atom_with_the_most_spin_Å": 1.88, "neighbours": "1 Cr at 1.88 Å and 2 Zr at 2.08 Å", "spin_on_each_atom": {"HSE06": 0.017, "DD-PBE0": 0.021, "r²SCAN": 0.035, "PBEsol": 0.034}, "spin_in_its_sphere_in_HSE06": {"p": 0.001}, "isotropic_a_MHz": {"HSE06": 1.26, "DD-PBE0": 1.02, "r²SCAN": -1.42, "PBEsol": 1.0}, "core's_part_of_a_in_HSE06_MHz": 0.37, "axial_b_MHz": {"HSE06": 4.08, "DD-PBE0": 3.92, "r²SCAN": 2.79, "PBEsol": 3.6}, "principal_values_in_HSE06_MHz": [9.42, -4.52, -1.11], "axis_of_b_in_HSE06": "0.23 -0.24 0.94", "quadrupole_coupling_eQVzz/h_MHz": {"HSE06": -3.5, "DD-PBE0": -3.45, "r²SCAN": -3.23, "PBEsol": -3.12}, "η_in_HSE06": 0.48}, {"nucleus": "¹⁷O", "count": 1, "place_Å": "1.62 1.01 -0.67", "from_the_nearest_atom_with_the_most_spin_Å": 2.02, "neighbours": "1 Cr at 2.02 Å and 3 Zr at 2.19 to 2.30 Å", "spin_on_each_atom": {"HSE06": -0.015, "DD-PBE0": -0.013, "r²SCAN": -0.013, "PBEsol": -0.004}, "spin_in_its_sphere_in_HSE06": {"s": -0.001, "p": -0.021}, "isotropic_a_MHz": {"HSE06": 1.83, "DD-PBE0": 1.52, "r²SCAN": 0.72, "PBEsol": 1.0}, "core's_part_of_a_in_HSE06_MHz": -1.64, "axial_b_MHz": {"HSE06": 2.45, "DD-PBE0": 2.35, "r²SCAN": 2.4, "PBEsol": 1.95}, "principal_values_in_HSE06_MHz": [6.74, -2.67, 1.42], "quadrupole_coupling_eQVzz/h_MHz": {"HSE06": -2.19, "DD-PBE0": -2.17, "r²SCAN": -2.15, "PBEsol": -1.96}, "η_in_HSE06": 0.45}, {"nucleus": "⁹¹Zr", "count": 1, "place_Å": "0.63 2.15 -2.38", "from_the_nearest_atom_with_the_most_spin_Å": 3.27, "neighbours": "7 O at 2.06 to 2.28 Å", "spin_on_each_atom": {"HSE06": 0.005, "DD-PBE0": 0.005, "r²SCAN": 0.006, "PBEsol": 0.009}, "spin_in_its_sphere_in_HSE06": {"s": 0.002, "d": 0.003}, "isotropic_a_MHz": {"HSE06": -5.21, "DD-PBE0": -5.22, "r²SCAN": -4.89, "PBEsol": -6.42}, "axial_b_MHz": {"HSE06": -0.55, "DD-PBE0": -0.56, "r²SCAN": -0.54, "PBEsol": -0.63}, "principal_values_in_HSE06_MHz": [-6.31, -4.96, -4.37], "axis_of_b_in_HSE06": "0.12 0.79 -0.60", "quadrupole_coupling_eQVzz/h_MHz": {"HSE06": -25.9, "DD-PBE0": -25.9, "r²SCAN": -25.5, "PBEsol": -25.7}, "η_in_HSE06": 0.08}, {"nucleus": "¹⁷O", "count": 1, "place_Å": "1.48 1.18 2.06", "from_the_nearest_atom_with_the_most_spin_Å": 2.8, "neighbours": "3 Zr at 2.06 to 2.15 Å", "spin_on_each_atom": {"HSE06": 0.008, "DD-PBE0": 0.009, "r²SCAN": 0.009, "PBEsol": 0.011}, "spin_in_its_sphere_in_HSE06": {"s": 0.001, "p": 0.005}, "isotropic_a_MHz": {"HSE06": -2.42, "DD-PBE0": -2.46, "r²SCAN": -2.85, "PBEsol": -2.83}, "core's_part_of_a_in_HSE06_MHz": 0.43, "axial_b_MHz": {"HSE06": -1.08, "DD-PBE0": -1.09, "r²SCAN": -1.14, "PBEsol": -1.15}, "principal_values_in_HSE06_MHz": [-4.59, -1.46, -1.22], "axis_of_b_in_HSE06": "0.48 0.47 0.74", "quadrupole_coupling_eQVzz/h_MHz": {"HSE06": 2.03, "DD-PBE0": 1.99, "r²SCAN": 1.92, "PBEsol": 1.76}, "η_in_HSE06": 0.29}], "agreement_between_methods": {"about": "Each is against HSE06. The overlap is 1 − Σ|s − s′|/Σ(|s| + |s′|) over all atoms, and is 1 where their spins are the same. The counts and the mean are over the shells above that have a principal value of 5 MHz or more in HSE06, and the mean is of the changes' sizes, in the principal value whose axis lies nearest to that of HSE06's largest. DD-PBE0 has nearly HSE06's share of exact exchange in this host, so their agreement is little test.", "DD-PBE0": {"overlap_of_the_atoms'_spins": 0.99, "shells_with_the_same_sign_of_a": "7 of 7", "same_strongest_shell": true, "mean_change_in_the_largest_principal_value_percent": 4}, "r²SCAN": {"overlap_of_the_atoms'_spins": 0.98, "shells_with_the_same_sign_of_a": "6 of 7", "same_strongest_shell": true, "mean_change_in_the_largest_principal_value_percent": 16}, "PBEsol": {"overlap_of_the_atoms'_spins": 0.94, "shells_with_the_same_sign_of_a": "7 of 7", "same_strongest_shell": true, "mean_change_in_the_largest_principal_value_percent": 18}}, "host_crystal": {"space_group": "P2_1/c", "primitive_cell_Å": ["5.1534 0.0000 -0.0098", "0.0000 5.2249 0.0000", "-0.8617 0.0000 5.2606"], "supercell_matrix": [[-1, -2, -1], [1, -2, 1], [-2, 1, 1]], "nearest_image_Å": 12.5}, "run_times": ["a rough start in PBEsol or PBEsol+U, an HSE06 relaxation, and the couplings in HSE06 and then in the three other methods, in VASP (144 atoms): 11,249 s on 16 vCPUs (Intel Xeon)."]}